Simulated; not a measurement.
{"material": "amorphous Ge₂₂Sb₁₃S₄₄Se₂₁", "nominal_atomic_percent": {"Ge": 22.0, "S": 44.0, "Sb": 13.0, "Se": 21.0}, "how_its_cells_were_made": "A learned potential (a NEP) cooled 6 melts of about 99 atoms (starting temperature 1200 K) at 0.7 K/ps, under 0.3 GPa, and another, PET-MAD, annealed them. VASP, in r²SCAN+rVV10 without spin, then relaxed each glass's atoms and volume at 0 K. The melts were cooled under a load, which was chosen to bring six trial glasses near their measured densities. So fast a quench leaves more disorder than a real glass has, and the composition may really crystallise or unmix.", "cell": "Number 4 of 6. One cell's values scatter about the glass's.", "atoms_in_the_cell": {"Ge": 22, "S": 44, "Sb": 14, "Se": 21}, "structure": {"method": "A learned potential's quench, last relaxed in r²SCAN+rVV10 by our DFT code.", "cubic_cell_side_angstrom": 14.309, "positions_angstrom": {"Ge": [[2.32, 10.99, 11.89], [1.72, 6.44, 3.38], [12.95, 1.89, 7.47], [7.82, 13.76, 0.07], [0.85, 9.99, 3.64], [9.6, 1.84, 2.03], [12.74, 1.55, 14.05], [10.85, 11.05, 7.18], [7.38, 3.2, 13.66], [2.83, 12.82, 5.24], [8.42, 9.09, 5.51], [7.87, 10.06, 8.78], [7.56, 1.2, 8.31], [8.02, 9.05, 2.51], [9.15, 5.55, 11.35], [4.04, 0.22, 8.32], [4.23, 5.88, 9.11], [1.31, 3.94, 0.88], [5.43, 1.16, 5.25], [7.53, 6.45, 0.35], [13.86, 9.74, 11.84], [2.17, 0.18, 11.39]], "S": [[5.68, 7.24, 10.13], [9.44, 9.18, 10.01], [12.96, 6.38, 8.16], [2.12, 0.84, 9.26], [9.95, 5.33, 6.17], [7.35, 3.37, 7.95], [9.41, 6.04, 1.43], [9.47, 2.93, 0.06], [8.58, 7.46, 4.0], [2.59, 2.33, 1.7], [9.53, 0.68, 9.27], [6.54, 11.98, 14.07], [10.5, 9.01, 6.34], [11.32, 5.28, 11.76], [6.16, 4.68, 0.44], [2.82, 10.72, 4.43], [0.24, 4.98, 2.57], [4.11, 4.08, 10.37], [5.6, 2.92, 3.9], [8.97, 6.17, 9.23], [2.43, 7.24, 8.78], [1.21, 6.4, 5.56], [4.06, 1.88, 6.85], [13.9, 3.48, 13.8], [6.39, 10.94, 10.25], [11.06, 1.83, 6.26], [11.79, 1.85, 12.03], [11.78, 10.33, 12.5], [3.79, 9.33, 12.1], [0.07, 3.18, 6.33], [3.6, 12.83, 11.84], [13.71, 9.28, 5.16], [14.01, 7.52, 11.75], [12.21, 10.9, 8.87], [9.54, 9.8, 1.03], [3.78, 5.67, 3.11], [9.07, 3.12, 3.74], [12.3, 7.75, 2.41], [12.93, 3.01, 9.4], [11.73, 12.4, 5.64], [2.92, 1.82, 12.68], [1.74, 8.38, 2.32], [7.72, 3.81, 11.51], [13.19, 14.2, 8.38]], "Sb": [[10.89, 7.77, 0.43], [4.4, 9.29, 9.77], [7.73, 10.48, 12.53], [10.24, 11.42, 10.88], [3.17, 3.38, 3.89], [1.96, 3.84, 11.63], [13.9, 12.43, 6.86], [11.91, 9.93, 3.56], [0.27, 4.53, 8.42], [11.22, 3.81, 4.75], [12.02, 7.19, 10.28], [9.44, 1.2, 11.84], [9.73, 4.01, 8.22], [3.25, 7.45, 6.4]], "Se": [[8.17, 14.28, 2.35], [2.52, 5.34, 13.7], [8.14, 7.35, 12.55], [0.86, 10.69, 10.04], [9.96, 13.47, 13.44], [6.19, 8.18, 1.29], [13.79, 11.4, 2.38], [11.92, 1.35, 2.0], [0.82, 14.0, 5.11], [0.84, 10.57, 13.67], [5.9, 0.31, 9.78], [4.76, 5.39, 6.85], [6.32, 1.11, 13.43], [14.01, 13.85, 13.98], [8.71, 11.95, 7.66], [14.22, 13.89, 11.66], [7.39, 0.18, 6.12], [6.92, 8.5, 7.27], [4.39, 13.87, 3.81], [7.69, 10.83, 4.05], [3.79, 12.36, 7.39]]}}, "density": {"method": "The volume that VASP's r²SCAN+rVV10 gave after the learned potential's quench.", "known_error": "It was about 4% under the measured density in 32 chalcogenide glasses and films.", "g_per_cm3": 3.61}, "thermal_conductivity": {"method": "Calculated by the harmonic theory of Allen and Feldman, in r²SCAN+rVV10 without spin, by our plane-wave PAW DFT code. That relaxed the cell's atoms again at its volume, to 0.003 eV/Å, and found its force constants by perturbation theory, at 300 eV and Γ. They were interpolated to 4×4×4 wavevectors, with the long-ranged forces of the Born charges. A mode's diffusivity sums its couplings to the others by the heat flux, and we gave that sum's delta function a Gaussian's standard deviation of 0.5 meV, which is four spacings of the lower half of the modes. The modes have Bose–Einstein statistics, and the structure is frozen at every temperature. Anharmonicity, the long free paths of sound waves, any electrons' heat and a film's interfaces are left out.", "known_error": "It usually reads low, and it failed its check on changes. For about 35 chalcogenide glasses and films at room temperature, it gave a median of about 0.75 of the measured value, and 0.6 to 1.15 for eight in ten. Most bulk selenides read about 0.7, as did Ge₂Sb₂Te₅, the best-measured film, while one laboratory's films and two Te-rich glasses mostly read high. It followed the changes among bulk Ge–Ga–Se glasses, but among like tellurides it did worse than assuming none. Other temperatures are unchecked, and many such glasses soften or crystallise below 600 K.", "at_300_k_w_per_m_k": 0.172, "along_x_y_and_z_at_300_k_w_per_m_k": [0.139, 0.197, 0.179], "by_temperature_w_per_m_k": {"100 K": 0.142, "150 K": 0.157, "200 K": 0.165, "250 K": 0.169, "300 K": 0.172, "400 K": 0.174, "500 K": 0.176, "600 K": 0.177}}, "dielectric_response": {"method": "Perturbation theory in r²SCAN+rVV10 by our DFT code, on one shifted k-point, with the ions' part from the harmonic modes at Γ. One soft mode can dominate that part in a cell.", "known_error": "These weren't checked against measurements, and defect levels in a quenched cell's gap can inflate them. In 99 chalcogenide cells the electronic constant was a median 6% above that of a method in VASP, and the static one 9%.", "electronic_dielectric_constant": 5.8, "static_dielectric_constant": 10.3, "mean_born_charges_e": {"Ge": 2.6, "S": -1.6, "Sb": 2.64, "Se": -1.14}}, "run_times": ["r²SCAN+rVV10 relaxation, perturbation theory with a field and Allen–Feldman sums in our DFT code (101 atoms): 1,098 s on 16 vCPUs (AMD EPYC)."]}